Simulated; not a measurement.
{"formula": "MgPtZn2", "space_group": "Pnma", "property": "orbital make-up of the electronic states", "method": {"name": "r²SCAN, with Löwdin's projections of the states", "program": "our DFT code", "known_error": "In our tests on 61 crystals, our DFT code and VASP agreed within 0.05 eV on a centre and 1 point on a share nine times in ten, but another choice of orbitals often changes a share by 10 to 60% of itself, and typically moves a centre by 0.1 eV, or by 0.3 for an early metal's d and 0.7 for a metal's p."}, "notes": ["Our DFT code projects the states on free atoms' orbitals, made orthogonal by Löwdin's method, and our own script averages over energy, so counts and shares are approximate.", "A shell's centre is the mean energy of the middle 80% of its filled states, over all its element's atoms, and its marks are the means around their 10% and 90% points. Its count includes its share of the bonds, so a formally empty shell has one too.", "In our tests against measurement (in arXiv:1505.05245 and arXiv:2007.11150), r²SCAN put the d states of Zn and Cd 1.6 to 3.2 eV too high.", "Energies are from the Fermi level, and states are counted down to −12 eV, or −17 for Zn 3d. A shell may have gaps between its marks, so its centre is a mean and needn't be a level. Weight in a distant band can pull a mark far out, and the centre too.", "Densities of states are of both spins, and are converged to about 5%, except beside narrow peaks and in dips. Those at the Fermi level are averaged over about 0.1 eV, so beside a steep edge they take in its tail.", "These states are calculated without spin–orbit coupling, which would split Pt 5d."], "caution": "Some of these results are doubtful; see the notes after them.", "values": {"filled_shells": {"Pt 5d": {"electrons_per_atom": 9.5, "centre_eV": -3.57, "lower_mark_eV": -5.5, "upper_mark_eV": -2.4}, "Zn 3d": {"electrons_per_atom": 10.0, "centre_eV": -7.31, "lower_mark_eV": -7.7, "upper_mark_eV": -6.8}}, "states_at_the_fermi_level_per_eV_per_atom": 0.35, "mean_states_per_eV_per_atom_in_ranges_from_the_fermi_level": {"−1.5 to 0 eV": 0.33, "−0.3 to 0 eV": 0.37, "0 to 0.3 eV": 0.34, "0 to 1.5 eV": 0.24}, "shares_at_the_fermi_level_percent": {"Pt 5d": 10, "Zn 3d": 1, "the rest": 89}, "states_at_the_fermi_level_per_eV_per_atom_of_its_element": {"Pt 5d": 0.14, "Zn 3d": 0.008}}, "structure": {"cell": {"a": 7.006, "b": 7.757, "c": 4.952}, "sites": [["Mg", "4c", 0.0235, 0.25, 0.1073], ["Pt", "4c", 0.3695, 0.25, 0.8927], ["Zn", "8d", 0.168, 0.0501, 0.6006]], "relaxed_in": "r²SCAN", "starting_structure": "a calculated one from the Alexandria database"}, "ground_state": {"method": "r²SCAN", "program": "our DFT code", "energy_above_hull_meV_per_atom": 23, "magnetic_order": "none"}, "notes_on_the_results": {"notes": ["Within 1.5 eV of the Fermi level the density of states, per eV and atom and averaged over about 0.1 eV, is highest (0.40) at −0.35 eV. Within 1.5 eV of the Fermi level it is lowest (0.14) at +0.95 eV.", "The rest of the states lies in shells that aren't named, such as most elements' outer s, or in no orbital, as between the atoms. At the Fermi level it is so large that the named shells are a poor description. Most metals' empty p shells aren't projected on, so their neighbours' counts and shares take in part of that weight.", "The remaining notes are on the crystal's structure and ground state.", "Another structure of this formula, one from OQMD in space group I4/mmm, lies 19 meV per atom below the crystal."]}, "run_times": {"this_property": ["Our DFT code, r²SCAN single point with density of states (16 atoms, 175 k-points, 1,170-point k-mesh for the density of states): 61 s on 16 vCPUs (Intel Xeon)."]}}